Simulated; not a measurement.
{"formula": "MnRu", "space_group": "Pm-3m", "property": "surface energy and work function", "of": {"face": "(1 0 0)", "terminations": ["Mn, with Ru at 1.50 Å beneath it as cut", "Ru, with Mn at 1.50 Å beneath it as cut"]}, "method": {"name": "r²SCAN on a slab", "program": "dft", "known_error": "In our r²SCAN tests on four faces of Fe and Ni, work functions were 0.25 to 1.0 eV too low, and Fe's mean surface energy matched measurement; other magnets' are untested."}, "notes": ["The slab was started in the crystal's magnetic order, and no other was tried at the face.", "The surface stress is rough: in our test on one face of a metal, it went from 0.8 to 1.9 N/m with the mesh and the thickness.", "The moments are sizes, for each element's outermost atoms, however deep those lie. Each is within a sphere whose radius is about 0.4 of its atom's shortest bond, so a change in that bond at the face changes the value by that alone.", "The cut breaks 44.6 Mn–Ru (2.59 Å), 11.2 Mn–Mn (2.99 Å) and 11.2 Ru–Ru (2.99 Å) bonds per nm², for the two new faces together.", "The slab's two sides differ, so its energy and stress are their means, and any pair of numbers is in the order of the terminations.", "The slab is bare and stoichiometric. A learned potential (PET-OMat) chose its cut and starting positions, from which r²SCAN relaxed it, with its middle held. A reconstruction may have been missed, and no other thickness was tried.", "The remaining notes are on the crystal's structure and ground state.", "r²SCAN can give a metal moments that are too large, or that the real one lacks, and can choose the wrong order.", "r²SCAN's large moments on Mn made several metals' volumes over 5% too large in our tests."], "structure": {"cell": {"a": 2.994}, "sites": [["Mn", "1a", 0, 0, 0], ["Ru", "1b", 0.5, 0.5, 0.5]], "relaxed_in": "r²SCAN", "starting_structure": "a calculated one from the Open Quantum Materials Database", "slab": {"atoms": 10, "thickness_A": 15.0, "surface_cell": {"a": 2.99, "b": 2.99, "gamma": 90.0}}}, "values": {"mean_surface_energy_J_per_m2": 2.46, "work_function_eV": [3.6, 4.0], "mean_tensile_surface_stress_averaged_over_directions_N_per_m": 1.9, "outer_atoms_move_out_from_slab_middle_A": [{"Mn": 0.01}, {"Ru": -0.2}], "moment_within_spheres_of_topmost_atoms_μB": [{"Mn": 4.02}, {"Mn": 3.16}], "their_moment_within_spheres_in_the_crystal_μB": [{"Mn": 3.41}, {"Mn": 3.41}]}, "ground_state": {"method": "r²SCAN", "program": "dft", "energy_above_hull_meV_per_atom": 0, "magnetic_order": "ferromagnetic"}, "run_times": {"this_property": ["The learned potential PET-OMat, first guess at the structure, which DFT may not use (2 atoms): 6 s on 4 vCPUs (AMD EPYC).", "The learned potential PET-OMat, screening and relaxations of candidate slabs, 3 runs (at most 96 atoms): from 15 s (1 face) to 53 s (7 faces) on 16 vCPUs, summing to 86 s.", "r²SCAN relaxation in a fixed cell, 4 runs (spin-polarised, cell with vacuum): from 23 s (14 atoms, 117 k-points, 6 steps) to 94 s (14 atoms, 81 k-points, 5 steps) on 16 vCPUs, summing to 4.1 min.", "r²SCAN single point, 4 runs (spin-polarised, cell with vacuum): from 28 s (14 atoms, 247 k-points) to 2.2 min (28 atoms, 104 k-points) on 16 vCPUs (Intel Xeon), summing to 4.0 min.", "r²SCAN single point, 4 runs (spin-polarised): from 17 s (2 atoms, 7,942 k-points) to 96 s (4 atoms, 3,952 k-points) on 4 vCPUs (Intel Xeon), summing to 3.6 min.", "Together these used 2.8 vCPU-hours.", "These runs were for 4 cuts of its faces together."]}}